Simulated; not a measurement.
{"material": "C49-TiSi₂ on BP(110)", "family": "semiconductors under one contact", "design": {"semiconductor": "BP", "face": "(110)", "contact": "C49-TiSi2"}, "name": "C49-TiSi₂ on BP(110)", "semiconductor": "BP", "semiconductor_face": "(110)", "contact": "C49-TiSi2", "contact_structure": "C49", "contact_space_group": "Cmcm", "spin": "none, so any magnetic order is left out", "terminating_element": null, "segregated_element": null, "method": "Periodic cells of alternating semiconductor and contact, each with two interfaces and its own orientation of the contact, which takes the strain. The learned potential PET-MAD chose each cell's endings and arrangement. Our DFT code then relaxed all but the semiconductor's middle in r²SCAN (PAW, 480 eV). A barrier joins r²SCAN's Fermi level to the bulk's HSE06 band edges through the electrostatic potential in that middle, with spin–orbit coupling in the valence edge. It and the interface energy are means of the cell's two interfaces. The interface energy is against the bulk semiconductor and the strained contact, whose strain energy is the learned potential's, at the chemical potentials given, which are in the middle of any range that is left free, and against the pure element for any added atoms. That with no reservoir has each cell at the potentials that favour it least, of those that the two crystals allow. A relaxation has settled once its forces are under 0.12 eV/Å and the next step promises under 0.03 eV, or once they are under 0.35 eV/Å and two steps have gained under 0.03 eV.", "check_against_measurements": {"summary": "The calculated electron barriers were compared with 84 published values, for cleanly laid metals and a few silicides on 16 semiconductors, and their difference between two semiconductors under one contact was 0.42 eV off (root mean square), or 0.38 eV without two partly finished cases. Diamond, SiC, GaN and ZnO were then set aside, as their barriers had been 0.6 to 1.2 eV off in separate checks of changing the contact, and on the other eleven it was 0.30 eV off, against 0.58 eV for predicting none, with barriers that were 0.16 eV too low on average, and nearly 0.4 eV on ZnS, ZnTe and CdTe. The difference between two contacts on one III–V crystal was worse than predicting none, and so was that between two nitrides or other such compounds on Si or Ge. On Ge, counting a later comparison, six of the seven contacts that were calculated under 0.35 eV measure 0.49 to 0.60. The ordered alloys, InAs, GaSb, AlSb, AlP, BP, BAs, BeTe, CdSe, the polar faces of CdS, compound contacts on any of these but Si and Ge, hole barriers, interface energies and the effect of changing the face are unchecked.", "properties": {"electron barrier": {"bar": "missed, with an error in a change of 0.42 eV, against a bar of 0.40 and 1.50 for predicting no change, once two partly finished cases are counted", "least_change_taken_as_resolved": "0.45 eV"}}, "failed": {"a barrier's change between two contacts on one III–V crystal": "an error in a change of 0.22 eV, against a bar of 0.40 and 0.17 for predicting no change", "a barrier's change between two nitrides or other such compounds on Si or Ge": "an error in a change of 0.36 eV, against a bar of 0.40 and 0.26 for predicting no change"}}, "notes": ["every interface is clean and at 0 K; the search lets the outer 3 to 4 Å of each crystal mix, which for a reactive metal can take up most or all of the contact, as that may be only 11 Å thick", "the search is short and can miss the lowest arrangement, and the barriers have no image lowering or band bending", "the k-mesh is shifted to leave out the zone's centre, so states at a band's very edge aren't sampled; a negative barrier means that the Fermi level lies in the band, and its size is rough", "VASP supplied the band edges' small steps from the k-mesh to the true extrema, and the spin–orbit shift"], "caution": "Some of these results are doubtful; see the notes after them.", "electron_barrier_eV": 1.17, "hole_barrier_eV": 0.78, "hse06_band_gap_eV": 1.95, "interface_energy_J_per_m2": 1.73, "interface_energy_with_no_reservoir_J_per_m2": 2.59, "values_are": "means over the cells", "cells_without_a_result": 0, "barrier_standard_error_eV": 0.09, "barrier_standard_error_is": "from these cells' scatter", "chemical_potentials_against_the_elements_eV": {"B": -0.48, "P": -0.48, "Ti": -0.83, "Si": -0.41}, "cells": [{"contact_face": "(010)", "contact_strains_percent": [0.8, -4.5], "area_angstrom2": 72.6, "formula": "B69P70Si60Ti39", "electron_barrier_eV": 0.99, "hole_barrier_eV": 0.96, "interface_energy_J_per_m2": 1.69, "k_mesh": [4, 4, 1], "largest_force_eV_per_angstrom": 0.092, "relaxation_settled": true, "thickest_mixed_layer_angstrom": 0.0, "contact_atoms": 99, "contact_atoms_over_3.6_angstrom_from_the_semiconductors": 73, "structure_from_the_learned_potential": {"lattice_angstrom": [[-6.409, 4.532, 0.0], [-3.205, -9.064, 0.0], [1.524, -2.95, 41.79]], "species": ["Ti", "Ti", "Ti", "Ti", "Ti", "Ti", "Si", "Si", "Si", "Si", "Si", "Si", "Si", "Si", "Si", "Si", "Si", "Si", "Ti", "Ti", "Ti", "Ti", "Ti", "Ti", "Ti", "P", "B", "P", "B", "P", "P", "P", "B", "B", "B", "P", "B", "P", "P", "P", "B", "P", "B", "B", "B", "B", "B", "P", "P", "P", "B", "B", "P", "B", "P", "P", "B", "B", "P", "P", "B", "P", "B", "P", "B", "B", "P", "B", "P", "B", "P", "B", "P", "B", "P", "B", "P", "B", "P", "B", "P", "B", "P", "B", "P", "B", "P", "B", "P", "B", "P", "B", "P", "B", "P", "B", "P", "B", "P", "B", "P", "B", "P", "B", "P", "B", "P", "B", "P", "B", "P", "B", "P", "B", "P", "B", "P", "B", "P", "B", "P", "B", "P", "B", "P", "B", "P", "B", "P", "B", "P", "B", "P", "B", "P", "B", "P", "B", "P", "B", "P", "B", "P", "B", "P", "P", "B", "B", "B", "P", "P", "B", "B", "P", "P", "B", "P", "B", "B", "P", "P", "B", "P", "P", "Ti", "Ti", "Ti", "Ti", "Ti", "Ti", "Ti", "Ti", "Si", "Si", "Si", "Si", "Si", "Si", "Si", "Si", "Si", "Si", "Si", "Si", "Ti", "Ti", "Ti", "Ti", "Ti", "Ti", "Si", "Si", "Si", "Si", "Si", "Si", "Si", "Si", "Si", "Si", "Si", "Si", "Ti", "Ti", "Ti", "Ti", "Ti", "Ti", "Si", "Si", "Si", "Si", "Si", "Si", "Si", "Si", "Si", "Si", "Si", "Si", "Ti", "Ti", "Ti", "Ti", "Ti", "Ti", "Si", "Si", "Si", "Si", "Si", "Si", "Si", "Si", "Si", "Si", "Si", "Si"], "cartesian_positions_angstrom": [[-2.77, -7.662, -17.058], [-4.398, -4.64, -17.045], [-2.812, -0.148, -17.041], [-4.397, 2.896, -17.037], [-1.23, -3.092, -17.031], [-6.018, -1.621, -17.028], [-5.169, -6.956, -16.426], [-1.994, -5.358, -16.403], [-5.252, 0.64, -16.388], [-6.784, -3.887, -16.365], [-0.375, -0.85, -16.294], [-3.651, -2.39, -16.243], [-3.578, 1.292, -14.893], [-3.588, -6.126, -14.875], [-2.022, -1.57, -14.752], [-6.87, -0.019, -14.754], [-8.331, -4.61, -14.739], [-5.25, -3.192, -14.61], [-5.98, -5.496, -14.35], [-7.638, -2.272, -14.193], [-5.989, 2.187, -14.139], [-1.062, 0.675, -14.124], [-4.55, -0.925, -14.085], [-2.828, -3.84, -14.046], [-3.331, 1.124, -12.463], [-3.125, -5.608, -12.119], [-4.762, -6.714, -12.106], [-6.32, -1.209, -12.106], [-1.556, -2.362, -12.088], [-6.531, 3.497, -12.076], [-3.149, -1.274, -12.023], [-6.439, -5.517, -12.003], [-7.989, -2.308, -11.995], [-4.911, 2.431, -11.964], [-4.742, -2.265, -11.916], [-1.578, -3.434, -10.475], [-6.412, -0.032, -10.458], [-4.789, -7.865, -10.447], [-4.762, -3.452, -10.432], [-4.864, 1.146, -10.429], [-3.196, 0.03, -10.423], [-8.0, -3.382, -10.422], [-3.213, -9.021, -10.419], [-3.158, -4.559, -10.418], [-6.396, -4.498, -10.364], [-1.584, -2.274, -8.853], [-4.789, -2.272, -8.832], [-6.4, -1.151, -8.839], [-3.192, -1.126, -8.837], [-6.412, 3.412, -8.829], [-4.803, 2.282, -8.811], [-4.812, -6.773, -8.812], [-3.19, -5.664, -8.816], [-8.01, -2.271, -8.802], [-6.408, -5.654, -8.8], [-1.597, -3.397, -7.232], [-6.403, -0.004, -7.231], [-3.199, 0.004, -7.22], [-4.797, -3.398, -7.218], [-4.804, -7.927, -7.218], [-3.204, -9.061, -7.214], [-4.805, 1.133, -7.218], [-3.197, -4.53, -7.214], [-8.009, -3.399, -7.206], [-6.408, -4.526, -7.2], [-4.804, -2.264, -5.613], [-6.408, -5.665, -5.605], [-4.806, 2.266, -5.611], [-6.407, -1.131, -5.617], [-1.599, -2.268, -5.617], [-3.202, -5.662, -5.611], [-4.805, -6.795, -5.61], [-3.201, -1.133, -5.615], [-8.01, -2.264, -5.607], [-6.409, 3.399, -5.612], [-3.205, 0.0, -4.006], [-4.807, -3.399, -4.006], [-6.409, -4.532, -4.006], [-4.807, 1.133, -4.006], [0.0, 0.0, -4.006], [-1.602, -3.399, -4.006], [-3.205, -4.532, -4.006], [-1.602, 1.133, -4.006], [-6.409, 0.0, -4.006], [-8.012, -3.399, -4.006], [-4.807, -6.798, -2.403], [-3.205, -1.133, -2.403], [-4.807, -2.266, -2.403], [-6.409, -5.665, -2.403], [-8.012, -2.266, -2.403], [-6.409, 3.399, -2.403], [-1.602, -2.266, -2.403], [-3.205, -5.665, -2.403], [-4.807, 2.266, -2.403], [-6.409, -1.133, -2.403], [-3.205, -4.532, -0.801], [-1.602, 1.133, -0.801], [-3.205, 0.0, -0.801], [-4.807, -3.399, -0.801], [-6.409, 0.0, -0.801], [-8.012, -3.399, -0.801], [0.0, 0.0, -0.801], [-1.602, -3.399, -0.801], [-6.409, -4.532, -0.801], [-4.807, 1.133, -0.801], [-1.602, -2.266, 0.801], [-3.205, -5.665, 0.801], [-4.807, -6.798, 0.801], [-3.205, -1.133, 0.801], [-4.807, 2.266, 0.801], [-6.409, -1.133, 0.801], [-8.012, -2.266, 0.801], [-6.409, 3.399, 0.801], [-4.807, -2.266, 0.801], [-6.409, -5.665, 0.801], [0.0, 0.0, 2.403], [-1.602, -3.399, 2.403], [-3.205, -4.532, 2.403], [-1.602, 1.133, 2.403], [-6.409, -4.532, 2.403], [-4.807, 1.133, 2.403], [-6.409, 0.0, 2.403], [-8.012, -3.399, 2.403], [-3.205, 0.0, 2.403], [-4.807, -3.399, 2.403], [-8.012, -2.266, 4.006], [-6.409, 3.399, 4.006], [-1.602, -2.266, 4.006], [-3.205, -5.665, 4.006], [-4.807, -2.266, 4.006], [-6.409, -5.665, 4.006], [-4.807, 2.266, 4.006], [-6.409, -1.133, 4.006], [-4.807, -6.798, 4.006], [-3.205, -1.133, 4.006], [-6.428, -0.006, 5.62], [-8.012, -3.389, 5.625], [0.009, 0.018, 5.575], [-1.609, -3.407, 5.598], [-3.199, -0.012, 5.596], [-4.818, -3.39, 5.627], [-6.413, -4.538, 5.637], [-4.794, 1.105, 5.612], [-3.211, -4.521, 5.603], [-1.605, 1.129, 5.628], [-6.339, 3.34, 7.069], [-1.588, -2.237, 7.148], [-4.758, 2.206, 7.206], [-4.835, -6.783, 7.23], [-3.276, -5.638, 7.226], [-3.195, -1.112, 7.223], [-4.828, -2.239, 7.239], [-8.078, -2.31, 7.262], [-6.427, -1.126, 7.262], [-6.42, -5.683, 7.261], [-3.346, -4.364, 8.782], [-1.625, -3.294, 8.808], [-3.103, -0.008, 8.802], [-6.443, -4.616, 8.881], [-4.99, -3.309, 8.898], [-4.797, -7.811, 8.923], [-6.376, 0.026, 8.911], [-8.166, -3.717, 8.945], [-4.742, 1.159, 8.957], [-0.747, -0.888, 9.232], [-8.18, -1.181, 9.299], [-4.524, 3.003, 10.908], [-4.431, -4.557, 10.983], [-5.963, -1.549, 10.996], [-2.996, -7.652, 11.012], [-2.923, 0.057, 11.053], [-1.266, -3.132, 11.235], [-6.895, -3.798, 11.605], [-5.351, -6.752, 11.601], [-3.61, -2.277, 11.621], [-0.524, -0.836, 11.718], [-5.288, 0.726, 11.734], [-2.039, -5.432, 11.741], [-5.262, -3.06, 13.164], [-8.482, -4.573, 13.186], [-3.718, -6.098, 13.234], [-3.679, 1.506, 13.255], [-6.864, -0.076, 13.302], [-2.103, -1.563, 13.306], [-1.292, 0.71, 13.902], [-6.094, -5.302, 13.913], [-2.886, -3.846, 13.918], [-7.684, -2.33, 13.918], [-6.081, 2.235, 13.918], [-4.477, -0.79, 13.935], [-6.082, -1.555, 15.895], [-4.488, 2.984, 15.892], [-4.483, -4.574, 15.891], [-1.283, -3.069, 15.892], [-2.884, -0.038, 15.894], [-2.89, -7.6, 15.887], [-2.08, -5.338, 15.925], [-0.483, -0.797, 15.922], [-6.887, -3.816, 15.925], [-3.683, -2.31, 15.922], [-5.286, 0.718, 15.929], [-5.29, -6.835, 15.918], [-6.887, -0.045, 17.899], [-8.492, -4.576, 17.904], [-5.283, -3.064, 17.905], [-2.08, -1.556, 17.897], [-3.68, 1.471, 17.901], [-3.686, -6.09, 17.9], [-7.691, -2.31, 18.548], [-6.087, 2.222, 18.553], [-6.089, -5.329, 18.544], [-2.883, -3.822, 18.548], [-4.484, -0.797, 18.548], [-1.282, 0.71, 18.554], [-6.089, -1.548, 20.126], [-4.482, 2.983, 20.128], [-4.488, -4.572, 20.124], [-1.283, -3.063, 20.13], [-2.884, -0.043, 20.131], [-2.882, -7.596, 20.129], [-6.886, -3.811, 20.77], [-5.285, 0.716, 20.765], [-5.283, -6.84, 20.77], [-2.087, -5.328, 20.762], [-3.688, -2.307, 20.773], [-0.479, -0.8, 20.771], [-5.294, -3.051, 22.752], [-3.677, 1.47, 22.748], [-3.688, -6.083, 22.752], [-6.895, -0.037, 22.743], [-2.08, -1.56, 22.746], [-8.488, -4.571, 22.74], [-7.697, -2.298, 22.778], [-6.078, 2.223, 22.779], [-6.082, -5.32, 22.774], [-2.895, -3.821, 22.777], [-4.485, -0.789, 22.783], [-1.277, 0.71, 22.777]]}, "structure_relaxed_in_r2scan": {"lattice_angstrom": [[-6.409, 4.532, 0.0], [-3.205, -9.064, 0.0], [1.543, -2.921, 41.801]], "species": ["Ti", "Ti", "Ti", "Ti", "Ti", "Ti", "Si", "Si", "Si", "Si", "Si", "Si", "Si", "Si", "Si", "Si", "Si", "Si", "Ti", "Ti", "Ti", "Ti", "Ti", "Ti", "Ti", "P", "B", "P", "B", "P", "P", "P", "B", "B", "B", "P", "B", "P", "P", "P", "B", "P", "B", "B", "B", "B", "B", "P", "P", "P", "B", "B", "P", "B", "P", "P", "B", "B", "P", "P", "B", "P", "B", "P", "B", "B", "P", "B", "P", "B", "P", "B", "P", "B", "P", "B", "P", "B", "P", "B", "P", "B", "P", "B", "P", "B", "P", "B", "P", "B", "P", "B", "P", "B", "P", "B", "P", "B", "P", "B", "P", "B", "P", "B", "P", "B", "P", "B", "P", "B", "P", "B", "P", "B", "P", "B", "P", "B", "P", "B", "P", "B", "P", "B", "P", "B", "P", "B", "P", "B", "P", "B", "P", "B", "P", "B", "P", "B", "P", "B", "P", "B", "P", "B", "P", "P", "B", "B", "B", "P", "P", "B", "B", "P", "P", "B", "P", "B", "B", "P", "P", "B", "P", "P", "Ti", "Ti", "Ti", "Ti", "Ti", "Ti", "Ti", "Ti", "Si", "Si", "Si", "Si", "Si", "Si", "Si", "Si", "Si", "Si", "Si", "Si", "Ti", "Ti", "Ti", "Ti", "Ti", "Ti", "Si", "Si", "Si", "Si", "Si", "Si", "Si", "Si", "Si", "Si", "Si", "Si", "Ti", "Ti", "Ti", "Ti", "Ti", "Ti", "Si", "Si", "Si", "Si", "Si", "Si", "Si", "Si", "Si", "Si", "Si", "Si", "Ti", "Ti", "Ti", "Ti", "Ti", "Ti", "Si", "Si", "Si", "Si", "Si", "Si", "Si", "Si", "Si", "Si", "Si", "Si"], "cartesian_positions_angstrom": [[-2.801, -7.676, -17.051], [-4.44, -4.645, -17.042], [-2.842, -0.159, -17.033], [-4.424, 2.891, -17.029], [-1.253, -3.11, -17.02], [-6.047, -1.63, -17.036], [-5.208, -6.967, -16.427], [-2.025, -5.372, -16.396], [-5.26, 0.627, -16.384], [-6.8, -3.884, -16.319], [-0.389, -0.868, -16.308], [-3.7, -2.407, -16.218], [-3.6, 1.287, -14.89], [-3.612, -6.145, -14.891], [-2.028, -1.593, -14.766], [-6.882, -0.034, -14.776], [-8.378, -4.619, -14.75], [-5.263, -3.221, -14.531], [-5.994, -5.529, -14.331], [-7.675, -2.281, -14.138], [-5.982, 2.177, -14.12], [-1.117, 0.664, -14.172], [-4.547, -0.931, -14.07], [-2.859, -3.87, -14.077], [-3.341, 1.124, -12.441], [-3.109, -5.612, -12.1], [-4.743, -6.699, -12.102], [-6.298, -1.195, -12.061], [-1.576, -2.366, -12.046], [-6.545, 3.474, -12.05], [-3.155, -1.275, -12.002], [-6.45, -5.514, -11.979], [-7.959, -2.289, -11.966], [-4.913, 2.43, -11.932], [-4.736, -2.287, -11.953], [-1.59, -3.436, -10.448], [-6.415, -0.027, -10.45], [-4.783, -7.856, -10.45], [-4.76, -3.454, -10.44], [-4.888, 1.172, -10.404], [-3.205, 0.034, -10.426], [-7.999, -3.38, -10.415], [-3.216, -9.015, -10.422], [-3.164, -4.567, -10.409], [-6.395, -4.498, -10.358], [-1.585, -2.271, -8.845], [-4.789, -2.268, -8.848], [-6.402, -1.15, -8.838], [-3.19, -1.125, -8.837], [-6.412, 3.417, -8.828], [-4.805, 2.284, -8.798], [-4.814, -6.776, -8.812], [-3.191, -5.672, -8.808], [-8.009, -2.276, -8.798], [-6.407, -5.651, -8.794], [-1.598, -3.394, -7.227], [-6.404, -0.003, -7.229], [-3.2, 0.002, -7.222], [-4.795, -3.394, -7.225], [-4.808, -7.927, -7.217], [-3.206, -9.059, -7.214], [-4.806, 1.134, -7.211], [-3.197, -4.53, -7.213], [-8.01, -3.399, -7.203], [-6.406, -4.523, -7.198], [-4.804, -2.264, -5.615], [-6.406, -5.664, -5.605], [-4.806, 2.266, -5.608], [-6.408, -1.131, -5.616], [-1.599, -2.268, -5.614], [-3.2, -5.661, -5.609], [-4.804, -6.794, -5.609], [-3.202, -1.132, -5.615], [-8.01, -2.265, -5.606], [-6.41, 3.4, -5.612], [-3.205, 0.0, -4.006], [-4.807, -3.399, -4.006], [-6.409, -4.532, -4.006], [-4.807, 1.133, -4.006], [0.0, 0.0, -4.006], [-1.602, -3.399, -4.006], [-3.205, -4.532, -4.006], [-1.602, 1.133, -4.006], [-6.409, 0.0, -4.006], [-8.012, -3.399, -4.006], [-4.807, -6.798, -2.403], [-3.205, -1.133, -2.403], [-4.807, -2.266, -2.403], [-6.409, -5.665, -2.403], [-8.012, -2.266, -2.403], [-6.409, 3.399, -2.403], [-1.602, -2.266, -2.403], [-3.205, -5.665, -2.403], [-4.807, 2.266, -2.403], [-6.409, -1.133, -2.403], [-3.205, -4.532, -0.801], [-1.602, 1.133, -0.801], [-3.205, 0.0, -0.801], [-4.807, -3.399, -0.801], [-6.409, 0.0, -0.801], [-8.012, -3.399, -0.801], [0.0, 0.0, -0.801], [-1.602, -3.399, -0.801], [-6.409, -4.532, -0.801], [-4.807, 1.133, -0.801], [-1.602, -2.266, 0.801], [-3.205, -5.665, 0.801], [-4.807, -6.798, 0.801], [-3.205, -1.133, 0.801], [-4.807, 2.266, 0.801], [-6.409, -1.133, 0.801], [-8.012, -2.266, 0.801], [-6.409, 3.399, 0.801], [-4.807, -2.266, 0.801], [-6.409, -5.665, 0.801], [0.0, 0.0, 2.403], [-1.602, -3.399, 2.403], [-3.205, -4.532, 2.403], [-1.602, 1.133, 2.403], [-6.409, -4.532, 2.403], [-4.807, 1.133, 2.403], [-6.409, 0.0, 2.403], [-8.012, -3.399, 2.403], [-3.205, 0.0, 2.403], [-4.807, -3.399, 2.403], [-8.012, -2.266, 4.006], [-6.409, 3.399, 4.006], [-1.602, -2.266, 4.006], [-3.205, -5.665, 4.006], [-4.807, -2.266, 4.006], [-6.409, -5.665, 4.006], [-4.807, 2.266, 4.006], [-6.409, -1.133, 4.006], [-4.807, -6.798, 4.006], [-3.205, -1.133, 4.006], [-6.424, -0.013, 5.616], [-8.009, -3.387, 5.626], [0.016, 0.021, 5.569], [-1.607, -3.414, 5.587], [-3.191, -0.02, 5.599], [-4.809, -3.388, 5.627], [-6.408, -4.534, 5.638], [-4.786, 1.094, 5.612], [-3.205, -4.526, 5.593], [-1.599, 1.131, 5.627], [-6.339, 3.311, 7.034], [-1.578, -2.261, 7.134], [-4.745, 2.193, 7.212], [-4.818, -6.78, 7.231], [-3.277, -5.62, 7.207], [-3.179, -1.113, 7.226], [-4.81, -2.235, 7.237], [-8.069, -2.325, 7.274], [-6.399, -1.123, 7.254], [-6.414, -5.684, 7.258], [-3.312, -4.367, 8.749], [-1.58, -3.308, 8.794], [-3.056, -0.002, 8.792], [-6.43, -4.616, 8.88], [-4.959, -3.34, 8.858], [-4.766, -7.795, 8.916], [-6.345, 0.012, 8.88], [-8.147, -3.708, 8.904], [-4.733, 1.145, 8.983], [-0.611, -0.833, 9.235], [-8.167, -1.189, 9.295], [-4.52, 3.048, 10.996], [-4.441, -4.52, 10.982], [-6.013, -1.482, 11.064], [-2.972, -7.619, 11.029], [-2.936, 0.098, 11.015], [-1.306, -3.061, 11.237], [-6.896, -3.744, 11.641], [-5.342, -6.722, 11.648], [-3.658, -2.232, 11.646], [-0.516, -0.802, 11.718], [-5.316, 0.786, 11.749], [-2.061, -5.376, 11.732], [-5.268, -3.025, 13.204], [-8.504, -4.532, 13.203], [-3.7, -6.068, 13.236], [-3.698, 1.536, 13.256], [-6.896, -0.026, 13.29], [-2.115, -1.522, 13.287], [-1.304, 0.745, 13.922], [-6.102, -5.276, 13.925], [-2.903, -3.803, 13.941], [-7.696, -2.283, 13.935], [-6.108, 2.278, 13.946], [-4.489, -0.756, 13.939], [-6.09, -1.528, 15.908], [-4.498, 3.01, 15.904], [-4.492, -4.547, 15.906], [-1.297, -3.037, 15.911], [-2.897, -0.01, 15.907], [-2.897, -7.571, 15.9], [-2.091, -5.307, 15.943], [-0.493, -0.768, 15.943], [-6.896, -3.794, 15.939], [-3.694, -2.281, 15.939], [-5.3, 0.746, 15.938], [-5.3, -6.808, 15.934], [-6.899, -0.017, 17.932], [-8.503, -4.55, 17.933], [-5.296, -3.038, 17.937], [-2.092, -1.527, 17.934], [-3.693, 1.494, 17.935], [-3.695, -6.063, 17.932], [-7.7, -2.284, 18.563], [-6.098, 2.247, 18.569], [-6.096, -5.306, 18.564], [-2.893, -3.796, 18.565], [-4.495, -0.772, 18.565], [-1.291, 0.735, 18.565], [-6.098, -1.531, 20.132], [-4.492, 3.0, 20.132], [-4.494, -4.554, 20.135], [-1.29, -3.044, 20.136], [-2.891, -0.023, 20.134], [-2.892, -7.576, 20.131], [-6.898, -3.796, 20.764], [-5.294, 0.733, 20.768], [-5.293, -6.821, 20.761], [-2.092, -5.31, 20.761], [-3.696, -2.287, 20.77], [-0.487, -0.779, 20.77], [-5.301, -3.038, 22.762], [-3.682, 1.487, 22.759], [-3.693, -6.065, 22.76], [-6.904, -0.025, 22.758], [-2.086, -1.542, 22.762], [-8.496, -4.555, 22.757], [-7.707, -2.282, 22.797], [-6.082, 2.236, 22.793], [-6.089, -5.307, 22.785], [-2.899, -3.807, 22.794], [-4.491, -0.777, 22.8], [-1.29, 0.731, 22.79]]}}, {"contact_face": "(010)", "contact_strains_percent": [1.4, -5.1], "area_angstrom2": 72.6, "formula": "B58P60Si60Ti38", "electron_barrier_eV": 1.29, "hole_barrier_eV": 0.66, "interface_energy_J_per_m2": 1.68, "k_mesh": [4, 4, 1], "largest_force_eV_per_angstrom": 0.061, "relaxation_settled": true, "thickest_mixed_layer_angstrom": 0.0, "contact_atoms": 98, "contact_atoms_over_3.6_angstrom_from_the_semiconductors": 72, "structure_from_the_learned_potential": {"lattice_angstrom": [[-6.409, 4.532, 0.0], [-3.205, -9.064, 0.0], [0.794, -0.732, 38.331]], "species": ["Ti", "Ti", "Ti", "Ti", "Ti", "Ti", "Si", "Si", "Si", "Si", "Si", "Si", "Si", "Si", "Si", "Si", "Si", "Ti", "Ti", "Ti", "Ti", "Ti", "Si", "Ti", "Ti", "P", "P", "B", "B", "P", "B", "P", "B", "P", "P", "P", "B", "P", "B", "B", "B", "P", "P", "B", "B", "P", "B", "P", "B", "P", "B", "P", "B", "P", "B", "P", "B", "P", "B", "P", "B", "P", "B", "P", "B", "P", "B", "P", "B", "P", "B", "P", "B", "P", "B", "P", "B", "P", "B", "P", "B", "P", "B", "P", "B", "P", "B", "P", "B", "P", "B", "P", "B", "P", "B", "P", "B", "P", "B", "P", "B", "P", "B", "P", "B", "P", "B", "P", "B", "P", "B", "P", "B", "P", "B", "P", "B", "P", "B", "P", "B", "P", "B", "P", "B", "P", "B", "P", "B", "B", "B", "P", "P", "P", "P", "B", "P", "B", "P", "B", "B", "P", "P", "Ti", "Si", "Ti", "Ti", "Ti", "Ti", "Ti", "Ti", "Si", "Si", "Si", "Si", "Si", "Si", "Si", "Si", "Si", "Si", "Si", "Ti", "Ti", "Ti", "Ti", "Ti", "Ti", "Si", "Si", "Si", "Si", "Si", "Si", "Si", "Si", "Si", "Si", "Si", "Si", "Ti", "Ti", "Ti", "Ti", "Ti", "Ti", "Si", "Si", "Si", "Si", "Si", "Si", "Si", "Si", "Si", "Si", "Si", "Si", "Ti", "Ti", "Ti", "Ti", "Ti", "Ti", "Si", "Si", "Si", "Si", "Si", "Si", "Si", "Si", "Si", "Si", "Si", "Si"], "cartesian_positions_angstrom": [[-5.548, 2.131, -13.784], [-5.591, -5.412, -13.776], [-2.418, -3.916, -13.763], [-3.991, -8.467, -13.746], [-7.194, -2.345, -13.727], [-3.99, -0.889, -13.722], [-7.955, -4.659, -13.167], [-3.18, 1.374, -13.162], [-4.808, -3.144, -13.115], [-3.206, -6.158, -13.093], [-1.526, -1.787, -12.91], [-6.474, 0.012, -12.853], [-8.772, -3.179, -11.554], [-7.203, -6.199, -11.522], [-5.595, -1.656, -11.491], [-2.357, -0.074, -11.489], [-3.954, -4.606, -11.456], [-6.351, 3.619, -11.117], [-4.794, -6.835, -10.991], [-3.232, -2.334, -10.898], [-6.355, -3.926, -10.867], [-8.01, -0.968, -10.818], [-7.304, 1.39, -10.665], [-4.832, 0.598, -10.775], [-2.891, -7.864, -9.133], [-6.253, -0.937, -8.998], [-6.409, -5.655, -8.906], [-4.809, 2.247, -8.867], [-4.841, -2.289, -8.866], [-3.188, -5.561, -8.868], [-1.66, -2.21, -8.817], [-3.295, -1.119, -8.807], [-4.787, -6.763, -8.737], [-6.417, 3.332, -8.685], [-1.62, -3.4, -7.261], [-4.834, -3.389, -7.261], [-6.419, 0.012, -7.255], [-4.82, 1.152, -7.251], [-3.222, -4.488, -7.224], [-3.226, 0.028, -7.207], [-6.375, -4.559, -7.202], [-4.803, -7.921, -7.19], [-7.954, -3.416, -7.168], [-9.599, -4.532, -7.124], [-4.816, -2.267, -5.628], [-6.397, -5.675, -5.61], [-4.8, 2.263, -5.613], [-6.407, -1.118, -5.635], [-1.611, -2.278, -5.625], [-3.2, -5.655, -5.631], [-4.793, -6.791, -5.586], [-3.21, -1.135, -5.615], [-8.002, -2.252, -5.604], [-6.412, 3.379, -5.579], [-3.205, 0.0, -4.006], [-4.807, -3.399, -4.006], [-6.409, -4.532, -4.006], [-4.807, 1.133, -4.006], [0.0, 0.0, -4.006], [-1.602, -3.399, -4.006], [-3.205, -4.532, -4.006], [-1.602, 1.133, -4.006], [-6.409, 0.0, -4.006], [-8.012, -3.399, -4.006], [-4.807, -6.798, -2.403], [-3.205, -1.133, -2.403], [-4.807, -2.266, -2.403], [-6.409, -5.665, -2.403], [-8.012, -2.266, -2.403], [-6.409, 3.399, -2.403], [-1.602, -2.266, -2.403], [-3.205, -5.665, -2.403], [-4.807, 2.266, -2.403], [-6.409, -1.133, -2.403], [-3.205, -4.532, -0.801], [-1.602, 1.133, -0.801], [-3.205, 0.0, -0.801], [-4.807, -3.399, -0.801], [-6.409, 0.0, -0.801], [-8.012, -3.399, -0.801], [0.0, 0.0, -0.801], [-1.602, -3.399, -0.801], [-6.409, -4.532, -0.801], [-4.807, 1.133, -0.801], [-1.602, -2.266, 0.801], [-3.205, -5.665, 0.801], [-4.807, -6.798, 0.801], [-3.205, -1.133, 0.801], [-4.807, 2.266, 0.801], [-6.409, -1.133, 0.801], [-8.012, -2.266, 0.801], [-6.409, 3.399, 0.801], [-4.807, -2.266, 0.801], [-6.409, -5.665, 0.801], [0.0, 0.0, 2.403], [-1.602, -3.399, 2.403], [-3.205, -4.532, 2.403], [-1.602, 1.133, 2.403], [-6.409, -4.532, 2.403], [-4.807, 1.133, 2.403], [-6.409, 0.0, 2.403], [-8.012, -3.399, 2.403], [-3.205, 0.0, 2.403], [-4.807, -3.399, 2.403], [-8.012, -2.266, 4.006], [-6.409, 3.399, 4.006], [-1.602, -2.266, 4.006], [-3.205, -5.665, 4.006], [-4.807, -2.266, 4.006], [-6.409, -5.665, 4.006], [-4.807, 2.266, 4.006], [-6.409, -1.133, 4.006], [-4.807, -6.798, 4.006], [-3.205, -1.133, 4.006], [-6.422, -0.014, 5.623], [-8.01, -3.393, 5.629], [0.009, 0.004, 5.587], [-1.611, -3.402, 5.614], [-3.202, -0.006, 5.613], [-4.81, -3.387, 5.635], [-6.404, -4.522, 5.606], [-4.814, 1.112, 5.58], [-3.217, -4.533, 5.626], [-1.594, 1.122, 5.609], [-4.798, 2.26, 7.131], [-6.359, -5.69, 7.17], [-4.779, -6.83, 7.202], [-6.412, 3.405, 7.193], [-8.037, -2.229, 7.223], [-1.63, -2.242, 7.208], [-4.824, -2.262, 7.256], [-3.225, -1.12, 7.247], [-6.435, -1.143, 7.252], [-3.239, -5.66, 7.257], [-4.828, 1.058, 8.698], [-3.195, -9.026, 8.736], [-1.703, -3.397, 8.801], [-6.48, 0.044, 8.802], [-8.004, -3.301, 8.869], [-3.25, -4.562, 8.864], [-3.217, -0.026, 8.861], [-4.82, -7.923, 8.907], [-4.657, -3.205, 9.004], [-7.709, -5.603, 9.134], [-5.702, -0.844, 10.634], [-3.237, -1.648, 10.777], [-6.417, -3.207, 10.821], [-4.76, -6.166, 10.859], [-1.635, -4.575, 10.904], [-6.405, 4.521, 10.988], [-4.756, 1.383, 11.141], [-8.77, -2.314, 11.457], [-7.167, 2.217, 11.492], [-4.0, -3.897, 11.511], [-2.404, 0.623, 11.534], [-7.175, -5.416, 11.56], [-4.887, -2.218, 12.85], [-6.342, 0.499, 12.919], [-8.022, -3.867, 13.099], [-3.212, -5.389, 13.126], [-1.584, -0.87, 13.169], [-3.154, 2.166, 13.177], [-2.398, -3.13, 13.727], [-5.599, -4.582, 13.731], [-5.603, 2.89, 13.752], [-7.237, -1.626, 13.772], [-3.997, -7.654, 13.78], [-3.952, -0.108, 13.791], [-8.81, -2.375, 15.757], [-7.199, -5.387, 15.733], [-2.384, 0.656, 15.762], [-7.197, 2.145, 15.73], [-5.602, -0.857, 15.741], [-4.002, -3.866, 15.73], [-6.397, 4.417, 15.744], [-4.792, 1.404, 15.751], [-3.19, -1.615, 15.745], [-8.012, -0.105, 15.746], [-6.4, -3.117, 15.75], [-4.798, -6.132, 15.743], [-8.001, -3.886, 17.742], [-3.194, 2.167, 17.739], [-1.588, -0.866, 17.739], [-6.401, 0.648, 17.747], [-4.797, -2.369, 17.748], [-3.199, -5.389, 17.738], [-3.995, -7.66, 18.358], [-5.598, 2.913, 18.357], [-3.992, -0.104, 18.359], [-2.396, -3.126, 18.353], [-7.204, -1.617, 18.356], [-5.598, -4.633, 18.355], [-6.397, 4.424, 19.985], [-4.793, 1.407, 19.988], [-3.194, -1.617, 19.99], [-8.004, -0.106, 19.984], [-6.398, -3.124, 19.988], [-4.796, -6.147, 19.982], [-2.387, 0.646, 20.597], [-7.201, 2.159, 20.59], [-5.598, -0.858, 20.588], [-3.998, -3.878, 20.599], [-8.802, -2.374, 20.594], [-7.2, -5.386, 20.598], [-3.993, -7.669, 22.592], [-5.594, 2.914, 22.586], [-3.991, -0.106, 22.592], [-2.402, -3.127, 22.592], [-7.201, -1.608, 22.586], [-5.598, -4.623, 22.593], [-1.589, -0.875, 22.606], [-6.402, 0.654, 22.596], [-4.802, -2.356, 22.606], [-3.2, -5.395, 22.58], [-8.0, -3.876, 22.603], [-3.186, 2.166, 22.575]]}, "structure_relaxed_in_r2scan": {"lattice_angstrom": [[-6.409, 4.532, 0.0], [-3.205, -9.064, 0.0], [0.786, -0.75, 38.362]], "species": ["Ti", "Ti", "Ti", "Ti", "Ti", "Ti", "Si", "Si", "Si", "Si", "Si", "Si", "Si", "Si", "Si", "Si", "Si", "Ti", "Ti", "Ti", "Ti", "Ti", "Si", "Ti", "Ti", "P", "P", "B", "B", "P", "B", "P", "B", "P", "P", "P", "B", "P", "B", "B", "B", "P", "P", "B", "B", "P", "B", "P", "B", "P", "B", "P", "B", "P", "B", "P", "B", "P", "B", "P", "B", "P", "B", "P", "B", "P", "B", "P", "B", "P", "B", "P", "B", "P", "B", "P", "B", "P", "B", "P", "B", "P", "B", "P", "B", "P", "B", "P", "B", "P", "B", "P", "B", "P", "B", "P", "B", "P", "B", "P", "B", "P", "B", "P", "B", "P", "B", "P", "B", "P", "B", "P", "B", "P", "B", "P", "B", "P", "B", "P", "B", "P", "B", "P", "B", "P", "B", "P", "B", "B", "B", "P", "P", "P", "P", "B", "P", "B", "P", "B", "B", "P", "P", "Ti", "Si", "Ti", "Ti", "Ti", "Ti", "Ti", "Ti", "Si", "Si", "Si", "Si", "Si", "Si", "Si", "Si", "Si", "Si", "Si", "Ti", "Ti", "Ti", "Ti", "Ti", "Ti", "Si", "Si", "Si", "Si", "Si", "Si", "Si", "Si", "Si", "Si", "Si", "Si", "Ti", "Ti", "Ti", "Ti", "Ti", "Ti", "Si", "Si", "Si", "Si", "Si", "Si", "Si", "Si", "Si", "Si", "Si", "Si", "Ti", "Ti", "Ti", "Ti", "Ti", "Ti", "Si", "Si", "Si", "Si", "Si", "Si", "Si", "Si", "Si", "Si", "Si", "Si"], "cartesian_positions_angstrom": [[-5.53, 2.156, -13.798], [-5.586, -5.39, -13.795], [-2.411, -3.896, -13.776], [-3.987, -8.44, -13.772], [-7.18, -2.314, -13.74], [-3.977, -0.866, -13.733], [-7.956, -4.61, -13.164], [-3.161, 1.39, -13.176], [-4.802, -3.13, -13.086], [-3.198, -6.137, -13.062], [-1.507, -1.764, -12.909], [-6.455, 0.037, -12.855], [-8.758, -3.153, -11.528], [-7.179, -6.17, -11.561], [-5.604, -1.626, -11.481], [-2.334, -0.055, -11.522], [-3.97, -4.573, -11.413], [-6.314, 3.658, -11.141], [-4.758, -6.832, -10.99], [-3.233, -2.299, -10.904], [-6.39, -3.888, -10.878], [-8.019, -0.94, -10.822], [-7.283, 1.419, -10.665], [-4.804, 0.636, -10.797], [-2.93, -7.887, -9.132], [-6.238, -0.915, -9.011], [-6.421, -5.653, -8.881], [-4.785, 2.228, -8.827], [-4.842, -2.283, -8.847], [-3.197, -5.57, -8.865], [-1.656, -2.221, -8.796], [-3.28, -1.126, -8.787], [-4.817, -6.767, -8.728], [-6.406, 3.289, -8.691], [-1.63, -3.406, -7.246], [-4.838, -3.393, -7.251], [-6.425, 0.014, -7.254], [-4.815, 1.138, -7.224], [-3.233, -4.501, -7.221], [-3.228, 0.016, -7.198], [-6.382, -4.565, -7.191], [-4.82, -7.922, -7.182], [-7.953, -3.42, -7.171], [-9.596, -4.539, -7.131], [-4.82, -2.267, -5.626], [-6.401, -5.68, -5.603], [-4.803, 2.26, -5.606], [-6.414, -1.121, -5.637], [-1.614, -2.274, -5.62], [-3.204, -5.662, -5.625], [-4.8, -6.799, -5.585], [-3.212, -1.14, -5.61], [-8.007, -2.256, -5.608], [-6.414, 3.379, -5.582], [-3.205, 0.0, -4.006], [-4.807, -3.399, -4.006], [-6.409, -4.532, -4.006], [-4.807, 1.133, -4.006], [0.0, 0.0, -4.006], [-1.602, -3.399, -4.006], [-3.205, -4.532, -4.006], [-1.602, 1.133, -4.006], [-6.409, 0.0, -4.006], [-8.012, -3.399, -4.006], [-4.807, -6.798, -2.403], [-3.205, -1.133, -2.403], [-4.807, -2.266, -2.403], [-6.409, -5.665, -2.403], [-8.012, -2.266, -2.403], [-6.409, 3.399, -2.403], [-1.602, -2.266, -2.403], [-3.205, -5.665, -2.403], [-4.807, 2.266, -2.403], [-6.409, -1.133, -2.403], [-3.205, -4.532, -0.801], [-1.602, 1.133, -0.801], [-3.205, 0.0, -0.801], [-4.807, -3.399, -0.801], [-6.409, 0.0, -0.801], [-8.012, -3.399, -0.801], [0.0, 0.0, -0.801], [-1.602, -3.399, -0.801], [-6.409, -4.532, -0.801], [-4.807, 1.133, -0.801], [-1.602, -2.266, 0.801], [-3.205, -5.665, 0.801], [-4.807, -6.798, 0.801], [-3.205, -1.133, 0.801], [-4.807, 2.266, 0.801], [-6.409, -1.133, 0.801], [-8.012, -2.266, 0.801], [-6.409, 3.399, 0.801], [-4.807, -2.266, 0.801], [-6.409, -5.665, 0.801], [0.0, 0.0, 2.403], [-1.602, -3.399, 2.403], [-3.205, -4.532, 2.403], [-1.602, 1.133, 2.403], [-6.409, -4.532, 2.403], [-4.807, 1.133, 2.403], [-6.409, 0.0, 2.403], [-8.012, -3.399, 2.403], [-3.205, 0.0, 2.403], [-4.807, -3.399, 2.403], [-8.012, -2.266, 4.006], [-6.409, 3.399, 4.006], [-1.602, -2.266, 4.006], [-3.205, -5.665, 4.006], [-4.807, -2.266, 4.006], [-6.409, -5.665, 4.006], [-4.807, 2.266, 4.006], [-6.409, -1.133, 4.006], [-4.807, -6.798, 4.006], [-3.205, -1.133, 4.006], [-6.42, -0.011, 5.622], [-8.012, -3.397, 5.625], [0.007, -0.002, 5.584], [-1.609, -3.408, 5.609], [-3.201, -0.006, 5.604], [-4.812, -3.388, 5.636], [-6.406, -4.524, 5.608], [-4.812, 1.112, 5.582], [-3.218, -4.533, 5.626], [-1.594, 1.117, 5.603], [-4.791, 2.253, 7.135], [-6.352, -5.688, 7.172], [-4.782, -6.833, 7.192], [-6.424, 3.405, 7.18], [-8.043, -2.236, 7.22], [-1.626, -2.251, 7.194], [-4.825, -2.253, 7.25], [-3.212, -1.13, 7.218], [-6.439, -1.141, 7.25], [-3.239, -5.659, 7.252], [-4.804, 1.017, 8.698], [-3.218, -9.035, 8.724], [-1.68, -3.392, 8.783], [-6.468, 0.044, 8.803], [-8.011, -3.305, 8.864], [-3.245, -4.545, 8.847], [-3.186, -0.048, 8.823], [-4.824, -7.926, 8.881], [-4.641, -3.178, 9.006], [-7.74, -5.623, 9.128], [-5.692, -0.833, 10.711], [-3.213, -1.617, 10.793], [-6.422, -3.195, 10.814], [-4.798, -6.144, 10.87], [-1.64, -4.549, 10.904], [-6.374, 4.516, 10.977], [-4.727, 1.408, 11.145], [-8.786, -2.293, 11.399], [-7.154, 2.229, 11.514], [-4.012, -3.881, 11.472], [-2.387, 0.642, 11.556], [-7.166, -5.405, 11.526], [-4.857, -2.226, 12.858], [-6.33, 0.527, 12.915], [-8.017, -3.854, 13.053], [-3.21, -5.386, 13.077], [-1.573, -0.862, 13.169], [-3.162, 2.2, 13.162], [-2.386, -3.121, 13.726], [-5.589, -4.569, 13.731], [-5.602, 2.908, 13.765], [-7.223, -1.615, 13.764], [-3.998, -7.644, 13.788], [-3.942, -0.099, 13.789], [-8.798, -2.364, 15.75], [-7.194, -5.374, 15.732], [-2.384, 0.661, 15.765], [-7.197, 2.16, 15.728], [-5.594, -0.851, 15.739], [-3.991, -3.861, 15.722], [-6.392, 4.428, 15.76], [-4.795, 1.417, 15.761], [-3.19, -1.609, 15.751], [-7.998, -0.094, 15.746], [-6.39, -3.11, 15.753], [-4.793, -6.127, 15.757], [-7.995, -3.873, 17.764], [-3.195, 2.173, 17.761], [-1.587, -0.856, 17.763], [-6.398, 0.659, 17.763], [-4.79, -2.363, 17.764], [-3.191, -5.382, 17.757], [-3.992, -7.65, 18.367], [-5.597, 2.924, 18.368], [-3.992, -0.096, 18.366], [-2.391, -3.121, 18.368], [-7.196, -1.606, 18.364], [-5.592, -4.627, 18.364], [-6.398, 4.433, 19.986], [-4.795, 1.412, 19.987], [-3.192, -1.609, 19.983], [-8.0, -0.099, 19.99], [-6.395, -3.117, 19.985], [-4.794, -6.139, 19.985], [-2.389, 0.654, 20.588], [-7.2, 2.167, 20.587], [-5.593, -0.854, 20.587], [-3.994, -3.872, 20.596], [-8.798, -2.366, 20.586], [-7.2, -5.382, 20.591], [-3.99, -7.663, 22.592], [-5.598, 2.922, 22.592], [-3.994, -0.102, 22.6], [-2.394, -3.119, 22.607], [-7.196, -1.604, 22.598], [-5.596, -4.62, 22.597], [-1.591, -0.866, 22.624], [-6.396, 0.655, 22.613], [-4.797, -2.354, 22.63], [-3.194, -5.39, 22.601], [-7.997, -3.869, 22.62], [-3.186, 2.168, 22.588]]}}, {"contact_face": "(110)", "contact_strains_percent": [1.1, -3.8], "area_angstrom2": 72.6, "formula": "B65P69Si38Ti26", "electron_barrier_eV": 1.23, "hole_barrier_eV": 0.72, "interface_energy_J_per_m2": 1.84, "rough_electron_barriers_at_the_semiconductors_upper_and_lower_faces_from_the_field_in_its_middle_eV": [1.1, 1.36], "k_mesh": [4, 4, 1], "largest_force_eV_per_angstrom": 0.081, "relaxation_settled": true, "thickest_mixed_layer_angstrom": 0.7, "contact_atoms": 64, "contact_atoms_over_3.6_angstrom_from_the_semiconductors": 35, "structure_from_the_learned_potential": {"lattice_angstrom": [[-6.409, 4.532, 0.0], [-3.205, -9.064, 0.0], [0.454, 3.366, 34.504]], "species": ["Si", "Si", "Si", "Si", "Si", "Si", "Si", "Si", "Si", "Si", "Si", "Ti", "Ti", "Ti", "Ti", "Ti", "Ti", "P", "P", "P", "B", "P", "P", "P", "B", "P", "B", "P", "B", "B", "P", "B", "B", "P", "B", "P", "B", "P", "P", "B", "P", "B", "B", "P", "B", "P", "B", "P", "B", "P", "B", "P", "B", "P", "B", "P", "B", "P", "B", "P", "B", "P", "B", "P", "B", "P", "B", "P", "B", "P", "B", "P", "B", "P", "B", "P", "B", "P", "B", "P", "B", "P", "B", "P", "B", "P", "B", "P", "B", "P", "B", "P", "B", "P", "B", "P", "B", "P", "B", "P", "B", "P", "B", "P", "B", "P", "B", "P", "B", "P", "B", "P", "B", "P", "B", "P", "B", "P", "B", "P", "B", "P", "P", "P", "B", "B", "B", "B", "B", "P", "P", "P", "B", "P", "P", "P", "B", "B", "P", "P", "B", "B", "P", "B", "B", "P", "B", "P", "P", "P", "Ti", "Ti", "B", "Si", "Si", "Si", "Ti", "Ti", "Ti", "Ti", "Ti", "Ti", "Si", "Si", "Si", "Si", "Si", "Si", "Si", "Si", "Si", "Si", "Si", "Si", "Ti", "Ti", "Ti", "Ti", "Ti", "Ti", "Si", "Si", "Si", "Si", "Si", "Si", "Si", "Si", "Si", "Si", "Si", "Si", "Ti", "Ti", "Ti", "Ti", "Ti", "Ti"], "cartesian_positions_angstrom": [[-4.485, -4.195, -13.939], [-1.208, -2.611, -13.815], [-7.838, -5.737, -13.78], [-4.887, -7.057, -13.404], [-4.86, 0.486, -13.244], [-8.176, -1.08, -13.205], [-5.858, -1.606, -12.892], [-9.043, -3.217, -12.755], [-2.424, -0.178, -12.656], [-6.354, -4.584, -12.379], [-3.092, -3.123, -12.241], [-3.469, 2.049, -11.758], [-7.003, 0.518, -11.709], [-3.891, -5.478, -11.629], [-6.277, 3.73, -11.367], [-7.296, -2.458, -11.006], [-4.297, -0.972, -10.988], [-1.78, -2.116, -10.689], [-4.594, -7.754, -10.584], [-4.882, -3.36, -10.42], [-6.405, -4.564, -10.386], [-5.203, 1.378, -10.348], [-3.158, -5.739, -8.985], [-6.412, -1.166, -8.89], [-4.78, -6.853, -8.828], [-6.399, -5.697, -8.821], [-7.98, -2.335, -8.797], [-6.389, 3.492, -8.789], [-4.758, -2.264, -8.75], [-1.622, -2.116, -8.736], [-3.228, -1.035, -8.718], [-4.852, 2.301, -8.697], [-3.182, -4.558, -7.299], [-1.612, -3.406, -7.278], [-6.416, 0.016, -7.258], [-7.986, -3.404, -7.222], [-6.395, -4.548, -7.212], [-4.806, -7.915, -7.194], [-4.786, -3.44, -7.211], [-3.198, -9.015, -7.183], [-4.823, 1.147, -7.161], [-3.229, 0.058, -7.141], [-4.8, -2.274, -5.616], [-6.407, -5.667, -5.604], [-4.82, 2.279, -5.582], [-6.408, -1.133, -5.636], [-1.603, -2.277, -5.632], [-3.19, -5.663, -5.643], [-4.8, -6.786, -5.604], [-3.203, -1.137, -5.598], [-7.999, -2.27, -5.612], [-6.416, 3.409, -5.609], [-3.205, 0.0, -4.006], [-4.807, -3.399, -4.006], [-6.409, -4.532, -4.006], [-4.807, 1.133, -4.006], [0.0, 0.0, -4.006], [-1.602, -3.399, -4.006], [-3.205, -4.532, -4.006], [-1.602, 1.133, -4.006], [-6.409, 0.0, -4.006], [-8.012, -3.399, -4.006], [-4.807, -6.798, -2.403], [-3.205, -1.133, -2.403], [-4.807, -2.266, -2.403], [-6.409, -5.665, -2.403], [-8.012, -2.266, -2.403], [-6.409, 3.399, -2.403], [-1.602, -2.266, -2.403], [-3.205, -5.665, -2.403], [-4.807, 2.266, -2.403], [-6.409, -1.133, -2.403], [-3.205, -4.532, -0.801], [-1.602, 1.133, -0.801], [-3.205, 0.0, -0.801], [-4.807, -3.399, -0.801], [-6.409, 0.0, -0.801], [-8.012, -3.399, -0.801], [0.0, 0.0, -0.801], [-1.602, -3.399, -0.801], [-6.409, -4.532, -0.801], [-4.807, 1.133, -0.801], [-1.602, -2.266, 0.801], [-3.205, -5.665, 0.801], [-4.807, -6.798, 0.801], [-3.205, -1.133, 0.801], [-4.807, 2.266, 0.801], [-6.409, -1.133, 0.801], [-8.012, -2.266, 0.801], [-6.409, 3.399, 0.801], [-4.807, -2.266, 0.801], [-6.409, -5.665, 0.801], [0.0, 0.0, 2.403], [-1.602, -3.399, 2.403], [-3.205, -4.532, 2.403], [-1.602, 1.133, 2.403], [-6.409, -4.532, 2.403], [-4.807, 1.133, 2.403], [-6.409, 0.0, 2.403], [-8.012, -3.399, 2.403], [-3.205, 0.0, 2.403], [-4.807, -3.399, 2.403], [-8.012, -2.266, 4.006], [-6.409, 3.399, 4.006], [-1.602, -2.266, 4.006], [-3.205, -5.665, 4.006], [-4.807, -2.266, 4.006], [-6.409, -5.665, 4.006], [-4.807, 2.266, 4.006], [-6.409, -1.133, 4.006], [-4.807, -6.798, 4.006], [-3.205, -1.133, 4.006], [-6.412, -0.005, 5.629], [-8.016, -3.39, 5.612], [-0.003, 0.005, 5.587], [-1.61, -3.41, 5.608], [-3.2, -0.007, 5.616], [-4.81, -3.396, 5.619], [-6.413, -4.523, 5.609], [-4.802, 1.123, 5.603], [-3.211, -4.538, 5.629], [-1.604, 1.136, 5.608], [-6.416, 3.358, 7.146], [-6.398, -5.671, 7.201], [-4.8, 2.251, 7.198], [-4.8, -6.796, 7.214], [-1.619, -2.29, 7.208], [-8.016, -2.247, 7.224], [-4.82, -2.252, 7.225], [-3.205, -1.135, 7.235], [-3.217, -5.658, 7.26], [-6.423, -1.13, 7.263], [-0.006, -0.009, 8.654], [-8.014, -3.434, 8.779], [-4.811, 1.102, 8.791], [-4.801, -7.927, 8.806], [-3.203, 0.017, 8.828], [-6.378, -4.552, 8.821], [-1.629, -3.406, 8.84], [-4.794, -3.357, 8.857], [-6.424, 0.02, 8.871], [-3.22, -4.523, 8.89], [-6.417, 3.331, 10.203], [-1.67, -2.169, 10.305], [-4.86, 2.21, 10.338], [-6.44, -5.815, 10.349], [-4.744, -2.169, 10.5], [-3.18, -0.963, 10.552], [-3.221, -5.456, 10.67], [-6.299, -0.847, 10.705], [-3.166, -7.855, 10.713], [-6.645, -3.394, 10.978], [-7.967, -1.669, 11.396], [-8.063, -5.168, 12.008], [-4.425, -3.476, 12.122], [-1.359, -2.122, 12.298], [-5.133, -5.911, 12.432], [-5.322, 1.431, 12.555], [-2.126, -4.428, 12.687], [-2.488, 0.044, 13.162], [-5.803, -1.424, 13.271], [-8.786, -2.915, 13.294], [-6.388, -3.903, 13.67], [-3.258, -2.312, 13.804], [-6.438, 3.715, 13.791], [-3.62, 2.284, 14.253], [-3.646, -5.294, 14.421], [-6.854, 0.782, 14.436], [-4.539, -7.42, 14.739], [-4.533, 0.156, 14.772], [-7.753, -1.335, 14.886], [-1.793, -1.213, 15.479], [-5.03, -2.741, 15.474], [-8.165, -4.25, 15.456], [-5.686, 2.392, 15.944], [-2.54, -3.639, 15.967], [-5.724, -5.187, 15.931], [-2.905, -6.738, 16.672], [-2.873, 0.835, 16.637], [-6.067, -0.674, 16.676], [-6.827, -3.108, 17.182], [-0.398, -0.089, 17.17], [-3.622, -1.573, 17.196], [-7.26, -6.006, 17.806], [-7.232, 1.537, 17.801], [-4.05, -4.523, 17.816], [-4.977, -6.626, 18.249], [-4.932, 0.947, 18.235], [-8.158, -0.573, 18.226], [-2.162, -0.424, 18.916], [-5.429, -1.991, 18.901], [-8.624, -3.482, 18.893], [-6.136, 3.162, 19.402], [-2.881, -2.876, 19.36], [-6.144, -4.403, 19.366], [-3.311, -5.924, 20.06], [-3.287, 1.616, 20.143], [-6.481, 0.11, 20.042]]}, "structure_relaxed_in_r2scan": {"lattice_angstrom": [[-6.409, 4.532, 0.0], [-3.205, -9.064, 0.0], [0.49, 3.409, 34.536]], "species": ["Si", "Si", "Si", "Si", "Si", "Si", "Si", "Si", "Si", "Si", "Si", "Ti", "Ti", "Ti", "Ti", "Ti", "Ti", "P", "P", "P", "B", "P", "P", "P", "B", "P", "B", "P", "B", "B", "P", "B", "B", "P", "B", "P", "B", "P", "P", "B", "P", "B", "B", "P", "B", "P", "B", "P", "B", "P", "B", "P", "B", "P", "B", "P", "B", "P", "B", "P", "B", "P", "B", "P", "B", "P", "B", "P", "B", "P", "B", "P", "B", "P", "B", "P", "B", "P", "B", "P", "B", "P", "B", "P", "B", "P", "B", "P", "B", "P", "B", "P", "B", "P", "B", "P", "B", "P", "B", "P", "B", "P", "B", "P", "B", "P", "B", "P", "B", "P", "B", "P", "B", "P", "B", "P", "B", "P", "B", "P", "B", "P", "P", "P", "B", "B", "B", "B", "B", "P", "P", "P", "B", "P", "P", "P", "B", "B", "P", "P", "B", "B", "P", "B", "B", "P", "B", "P", "P", "P", "Ti", "Ti", "B", "Si", "Si", "Si", "Ti", "Ti", "Ti", "Ti", "Ti", "Ti", "Si", "Si", "Si", "Si", "Si", "Si", "Si", "Si", "Si", "Si", "Si", "Si", "Ti", "Ti", "Ti", "Ti", "Ti", "Ti", "Si", "Si", "Si", "Si", "Si", "Si", "Si", "Si", "Si", "Si", "Si", "Si", "Ti", "Ti", "Ti", "Ti", "Ti", "Ti"], "cartesian_positions_angstrom": [[-4.524, -4.215, -13.92], [-1.252, -2.632, -13.83], [-7.858, -5.751, -13.833], [-4.907, -7.1, -13.408], [-4.918, 0.478, -13.294], [-8.211, -1.106, -13.182], [-5.896, -1.605, -12.881], [-9.033, -3.255, -12.723], [-2.496, -0.167, -12.681], [-6.438, -4.605, -12.398], [-3.146, -3.123, -12.217], [-3.52, 2.014, -11.802], [-7.021, 0.557, -11.734], [-3.965, -5.495, -11.623], [-6.324, 3.705, -11.36], [-7.28, -2.512, -10.954], [-4.354, -0.996, -10.935], [-1.852, -2.091, -10.684], [-4.644, -7.736, -10.581], [-4.844, -3.384, -10.422], [-6.28, -4.644, -10.425], [-5.201, 1.347, -10.321], [-3.157, -5.737, -8.953], [-6.384, -1.185, -8.873], [-4.777, -6.859, -8.804], [-6.398, -5.717, -8.811], [-7.988, -2.336, -8.811], [-6.396, 3.493, -8.78], [-4.739, -2.268, -8.746], [-1.626, -2.11, -8.723], [-3.22, -1.029, -8.694], [-4.861, 2.306, -8.69], [-3.181, -4.563, -7.295], [-1.607, -3.411, -7.273], [-6.409, 0.01, -7.255], [-7.986, -3.401, -7.223], [-6.397, -4.547, -7.22], [-4.804, -7.917, -7.176], [-4.778, -3.444, -7.208], [-3.202, -9.016, -7.179], [-4.825, 1.155, -7.15], [-3.234, 0.064, -7.124], [-4.801, -2.274, -5.616], [-6.405, -5.665, -5.604], [-4.82, 2.284, -5.576], [-6.409, -1.138, -5.632], [-1.601, -2.276, -5.632], [-3.189, -5.666, -5.639], [-4.801, -6.784, -5.596], [-3.206, -1.139, -5.594], [-8.0, -2.273, -5.616], [-6.413, 3.409, -5.607], [-3.205, 0.0, -4.006], [-4.807, -3.399, -4.006], [-6.409, -4.532, -4.006], [-4.807, 1.133, -4.006], [0.0, 0.0, -4.006], [-1.602, -3.399, -4.006], [-3.205, -4.532, -4.006], [-1.602, 1.133, -4.006], [-6.409, 0.0, -4.006], [-8.012, -3.399, -4.006], [-4.807, -6.798, -2.403], [-3.205, -1.133, -2.403], [-4.807, -2.266, -2.403], [-6.409, -5.665, -2.403], [-8.012, -2.266, -2.403], [-6.409, 3.399, -2.403], [-1.602, -2.266, -2.403], [-3.205, -5.665, -2.403], [-4.807, 2.266, -2.403], [-6.409, -1.133, -2.403], [-3.205, -4.532, -0.801], [-1.602, 1.133, -0.801], [-3.205, 0.0, -0.801], [-4.807, -3.399, -0.801], [-6.409, 0.0, -0.801], [-8.012, -3.399, -0.801], [0.0, 0.0, -0.801], [-1.602, -3.399, -0.801], [-6.409, -4.532, -0.801], [-4.807, 1.133, -0.801], [-1.602, -2.266, 0.801], [-3.205, -5.665, 0.801], [-4.807, -6.798, 0.801], [-3.205, -1.133, 0.801], [-4.807, 2.266, 0.801], [-6.409, -1.133, 0.801], [-8.012, -2.266, 0.801], [-6.409, 3.399, 0.801], [-4.807, -2.266, 0.801], [-6.409, -5.665, 0.801], [0.0, 0.0, 2.403], [-1.602, -3.399, 2.403], [-3.205, -4.532, 2.403], [-1.602, 1.133, 2.403], [-6.409, -4.532, 2.403], [-4.807, 1.133, 2.403], [-6.409, 0.0, 2.403], [-8.012, -3.399, 2.403], [-3.205, 0.0, 2.403], [-4.807, -3.399, 2.403], [-8.012, -2.266, 4.006], [-6.409, 3.399, 4.006], [-1.602, -2.266, 4.006], [-3.205, -5.665, 4.006], [-4.807, -2.266, 4.006], [-6.409, -5.665, 4.006], [-4.807, 2.266, 4.006], [-6.409, -1.133, 4.006], [-4.807, -6.798, 4.006], [-3.205, -1.133, 4.006], [-6.409, -0.001, 5.625], [-8.016, -3.394, 5.611], [-0.002, 0.0, 5.591], [-1.607, -3.407, 5.609], [-3.199, -0.009, 5.616], [-4.811, -3.396, 5.617], [-6.412, -4.526, 5.609], [-4.799, 1.124, 5.6], [-3.208, -4.535, 5.624], [-1.6, 1.132, 5.605], [-6.409, 3.362, 7.155], [-6.391, -5.676, 7.195], [-4.798, 2.25, 7.195], [-4.797, -6.796, 7.202], [-1.609, -2.289, 7.211], [-8.014, -2.249, 7.221], [-4.819, -2.258, 7.221], [-3.202, -1.143, 7.233], [-3.214, -5.656, 7.25], [-6.421, -1.134, 7.251], [-0.013, 0.001, 8.661], [-8.0, -3.45, 8.753], [-4.809, 1.093, 8.78], [-4.81, -7.911, 8.797], [-3.198, 0.011, 8.816], [-6.373, -4.569, 8.811], [-1.617, -3.413, 8.839], [-4.786, -3.353, 8.846], [-6.42, -0.002, 8.864], [-3.218, -4.518, 8.878], [-6.41, 3.327, 10.203], [-1.652, -2.177, 10.305], [-4.873, 2.207, 10.313], [-6.457, -5.833, 10.346], [-4.719, -2.168, 10.477], [-3.165, -0.972, 10.534], [-3.224, -5.476, 10.618], [-6.294, -0.838, 10.698], [-3.162, -7.849, 10.708], [-6.634, -3.384, 10.955], [-7.961, -1.656, 11.373], [-8.048, -5.134, 12.008], [-4.404, -3.453, 12.094], [-1.366, -2.106, 12.312], [-5.134, -5.882, 12.409], [-5.299, 1.444, 12.491], [-2.136, -4.436, 12.637], [-2.478, 0.046, 13.196], [-5.784, -1.426, 13.304], [-8.79, -2.889, 13.294], [-6.381, -3.888, 13.643], [-3.262, -2.31, 13.789], [-6.43, 3.733, 13.757], [-3.62, 2.301, 14.237], [-3.642, -5.278, 14.418], [-6.846, 0.782, 14.395], [-4.545, -7.388, 14.732], [-4.524, 0.165, 14.766], [-7.748, -1.311, 14.878], [-1.801, -1.187, 15.452], [-5.029, -2.718, 15.473], [-8.161, -4.232, 15.43], [-5.686, 2.394, 15.922], [-2.528, -3.632, 15.975], [-5.715, -5.18, 15.927], [-2.895, -6.715, 16.687], [-2.88, 0.866, 16.648], [-6.066, -0.645, 16.688], [-6.827, -3.094, 17.181], [-0.394, -0.084, 17.172], [-3.612, -1.564, 17.206], [-7.263, -5.986, 17.805], [-7.238, 1.57, 17.807], [-4.043, -4.5, 17.823], [-4.976, -6.593, 18.26], [-4.939, 0.975, 18.253], [-8.155, -0.542, 18.236], [-2.175, -0.394, 18.928], [-5.434, -1.954, 18.912], [-8.636, -3.45, 18.901], [-6.14, 3.19, 19.42], [-2.881, -2.858, 19.383], [-6.132, -4.378, 19.368], [-3.298, -5.886, 20.089], [-3.3, 1.654, 20.153], [-6.499, 0.164, 20.074]]}}], "notes_on_the_results": {"notes": ["in cell 3 the two interfaces together are rich in the semiconductor's anions, as the search could choose among a face's endings and add atoms; a real contact with fewer to draw on could have another barrier", "the search could add or remove atoms at the chemical potentials given, as if from a reservoir, and the interface energy includes what that gained; had the two crystals been their only source, with pure elements left over, the same cells would give 2.59 J/m², or less if those elements reacted in turn"]}, "run_times": ["structure search with the learned potential PET-MAD, 3 runs (198 to 238 atoms): 1,218 to 1,356 s each on 16 vCPUs (AMD EPYC).", "r²SCAN relaxation in our DFT code, 3 runs (198 to 238 atoms): 213 to 291 s each on 16 vCPUs (AMD EPYC).", "r²SCAN single point in our DFT code (238 atoms): 1,426 s on 16 vCPUs (AMD EPYC).", "r²SCAN single point in our DFT code, 2 runs (198 to 216 atoms): 140 to 258 s each on 16 vCPUs (AMD EPYC)."]}